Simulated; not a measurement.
{"formula": "La2CoIn", "space_group": "P4/mmm", "property": "optical response and colour of a metal", "method": {"name": "r²SCAN", "program": "dft", "known_error": "In our tests on 21 metals, its reflectance near 633 nm missed the measured one by 4 percentage points in the median, but by 19 to 28 in copper, TiN and AuAl₂, and in an earlier test by 38 in VN."}, "notes": ["The spectrum is that of independent particles, without local fields or spin–orbit coupling. The free electrons' damping isn't calculated, but taken as 0.1 eV. The transitions between bands are smeared by 0.1 eV, and their lifetimes, which would smooth peaks and dips, are left out.", "A reflectance is a flat surface's at normal incidence, and the colour is that of its mirror reflection in daylight. They and ε are means over polarisations. The film is free-standing and has that mean ε, and the sunlight is AM1.5G. The sphere is far smaller than the wavelength, and a value for a range is a mean over photon energy. The dip is the lowest clear local minimum from 390 to 750 nm, and its place is only rough.", "These are the figures of the magnetic order that is given, and can change much with that order. The plasma energy and colour can be far off if the moments are false. r²SCAN misplaces the f levels of La, so the transitions from or to them are unreliable.", "The lowest plasmon is taken as the first energy at which ε₁ rises through zero with an ε₂ under 2, or under 5 if that zero is sharp. The strongest peak of energy loss can lie far higher. Over 8 eV ε₁ often grazes zero, so the plasmon can be many eV wide, and another zero could have counted. Its energy hasn't been tested against measurement.", "The remaining notes are on the crystal's structure and ground state.", "r²SCAN puts the magnetic metals Cr, Fe and Co too low in energy beside many of their compounds, so one that has been made can seem unstable, most of all where that element is among its competing phases.", "r²SCAN can give a metal moments that are too large, or that the real one lacks, and can choose the wrong order."], "structure": {"cell": {"a": 3.702, "c": 7.904}, "sites": [["La", "2g", 0, 0, 0.2172], ["Co", "1c", 0.5, 0.5, 0], ["In", "1d", 0.5, 0.5, 0.5]], "relaxed_in": "r²SCAN", "starting_structure": "a guess, made by putting other elements into a structure that a learned potential had relaxed, and scaling its cell"}, "values": {"unscreened_plasma_energy_of_free_electrons_eV": 3.84, "least_unscreened_plasma_energy_over_polarisations_eV": 3.47, "polarisation_of_plasmon_and_onset": "across c", "lowest_plasmon_eV": 11.45, "interband_onset_eV": null, "reflectance_percent": {"450 nm": 58, "550 nm": 58, "633 nm": 57, "650 nm": 56}, "permittivity_at_633_nm": {"ε1": 1.5, "ε2": 25}, "dip_in_reflectance": {"wavelength_nm": 700, "reflectance_percent": 55}, "interband_ε2": {"0.5 eV": 41, "0.75 eV": 25, "1 eV": 24, "1.25 eV": 29, "1.5 eV": 29, "2 eV": 25, "3 eV": 12, "5 eV": 5.8}, "colour_CIELAB": {"L*": 81, "a*": -1, "b*": 0, "C*": 1}, "sunlight_absorbed_by_an_opaque_piece_percent": 42, "daylight_through_a_10_nm_film_percent": 19, "width_of_hyperbolic_range_eV": 0.0, "absorption_of_a_small_sphere_in_water_um2_per_um3": {"400 to 700 nm": 15, "700 to 1350 nm": 4.8}, "mean_interband_ε2_from_800_to_2500_nm": 28}, "ground_state": {"method": "r²SCAN", "program": "dft", "energy_above_hull_meV_per_atom": 93, "magnetic_order": "ferromagnetic"}, "notes_on_the_results": {"notes": ["The free electrons' plasma energy is 3.84 eV (4.0 across c and 3.5 along c). The plasmon is given for light polarised across c, where the crystal conducts best. That polarisation's ε₁ first rises through zero at 0.80 eV, but with an ε₂ of 21 that is too damped to count as a plasmon. The lowest zero that is sharp, or has little loss, is the plasmon at 11.45 eV.", "Up to 8 eV, the mean ε₂ of the transitions between bands has a local peak of 31 at 1.4 eV. For light polarised across c, the ε₂ of the transitions between bands is already over 1 at 0.3 eV, the lowest energy that is looked at, so no onset is given. A clear window, in which it stays under 1 just above the plasmon, is looked for only where the plasmon lies under 5 eV.", "At 633 nm, by axis, ε is 2.6 + 25i across c and −0.78 + 26i along c. Depending on the polarisation, it reflects 56% across c and 58% along c, a contrast of 2 points.", "The absorption of a small sphere of it in water has no strong, clear peak between 0.5 and 5 eV, but rises to 91 μm² per μm³ by 5 eV. The sphere's plasmon needs ε₁ near −3.5 and a small ε₂.", "From 0.81 eV to 1.04 eV, ε₁ is negative for one polarisation and positive for another, and that is the widest of several such stretches. But to count as hyperbolic it has to be larger in size than ε₂ in both, and no such range is 0.05 eV wide. Within that stretch it comes nearest at 0.85 eV, where ε is 3.4 + 21i across c and −5.6 + 38i along c."]}, "run_times": {"this_property": ["r²SCAN single point with independent-particle optics (4 atoms, 1,944 k-points, 89 bands, k·p interpolation between the k-points, spin-polarised): 3.9 min on 4 vCPUs (Intel Xeon)."]}}